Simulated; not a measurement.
{"formula": "NiFe2O4", "space_group": "Imma", "property": "the optical frequencies, with the atoms that move in each", "method": {"name": "lattice dynamics at Γ, starting from the crystal as relaxed in PBE+D3", "program": "our DFT code", "run_in": "PBE+D3", "as_run": ["Our DFT code calculated the vibrations at Γ by perturbation theory in PBE+D3, for the relaxed crystal, in its magnetic order."], "in_general": "The harmonic frequencies at the zone centre of the primitive cell are calculated in the ground state's own method and magnetic order, for a metal or an insulator. They leave out the longitudinal shift, anharmonicity and the rest of the zone, so they can't show that a crystal is stable. Against 15 or more crystals' measurements, r²SCAN's and HSE06's highest frequency was typically 2 or 3% off, more if soft. Our DFT code gives the force constants, or VASP the forces on displaced atoms, from which our own scripts take them. The scripts impose the crystal's symmetry and the acoustic sum rule, and find the modes.", "caveats": ["The ground state's runs didn't search the filling of the open d or f shell, so a state of lower energy, perhaps with a gap, may have been missed.", "The real crystal is a cubic inverse spinel, with Ni and Fe mixed on the octahedral sites. This is an ordered model of it, in Imma, whose a and b axes lie at 45° to the cube's."]}, "notes": ["Our DFT code calculated the vibrations at Γ by perturbation theory in PBE+D3, for the relaxed crystal, in its magnetic order."], "caution": "Some of these results are doubtful; see the notes after them.", "structure": {"cell": {"a": 5.853, "b": 5.9, "c": 8.24}, "sites": [["Ni", "4a", 0, 0, 0], ["Fe", "4c", 0.25, 0.25, 0.25], ["Fe", "4e", 0, 0.25, 0.624], ["O", "8h", 0, 0.011, 0.2483], ["O", "8i", 0.2402, 0.25, 0.0073]], "relaxed_in": "PBE+D3", "starting_structure": "a calculated one from the Materials Project"}, "values": {"lowest_optical_vibration_at_Γ_in_cm⁻¹": 102, "highest_vibration_at_Γ_without_the_longitudinal_shift_in_cm⁻¹": 614}, "notes_on_the_results": {"notes": ["Optical vibrations at Γ in cm⁻¹, each with the element that has the largest share of its kinetic energy: 102 (88% Fe), 111 (96% Fe), 123 (74% Fe), 128 (50% Ni), 151 (68% Ni), 182 (86% Ni), 185 (57% Fe), 192 (77% Fe), 192 (49% Fe), 195 (77% Fe), 200 (76% Fe), 272 (100% O), 273 (74% O), 284 (99% O), 293 (51% Fe), 297 (99% O), 299 (99% O), 301 (100% O), 313 (55% Fe), 315 (80% Fe), 332 (70% Fe), 347 (69% O), 351 (69% O), 362 (87% O), 368 (85% O), 376 (81% O), 406 (91% O), 418 (91% O), 421 (89% O), 430 (98% O), 439 (98% O), 539 (87% O), 545 (84% O), 548 (86% O), 549 (86% O), 550 (86% O), 554 (88% O), 605 (100% O), 614 (97% O).", "Each element's frequency in cm⁻¹, if one of its atoms moved in every primitive cell, all in step, with the other atoms held, as a root mean square over sites and directions: Ni 233, Fe 254 and O 417. The root mean square of all the frequencies at Γ, with the three acoustic ones as zero, is 354 cm⁻¹."], "on_the_method": {"caveats": ["D3's coefficients change steeply with this crystal's size, which may have given it a false cell, energy, modulus or magnetic order."]}}, "run_times": {"this_calculation": ["Our DFT code, PBE+D3 DFPT Γ-point phonons with their ground state (14 atoms, 576 k-points, spin-polarised): 88 min on 16 vCPUs (AMD EPYC)."]}}